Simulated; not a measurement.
{"formula": "Te4O9", "space_group": "R-3", "property": "core-level shift in X-ray photoemission", "of": {"line": "Te 3d", "reference": "NiTe₂, in space group 164"}, "method": {"name": "r²SCAN without spin–orbit coupling, with a core electron taken out of one atom in a supercell of 52 atoms, and the valence electrons relaxed (ΔSCF). Our own script subtracts the reference crystal's result", "program": "VASP 6.6.1, with our DFT code and pydefect 0.10.1 for a charged supercell's images", "known_error": "In our tests on 16 lines of oxides with a gap, 11 shifts were 0.4 to 1.5 eV above the measured ones, by 1.1 on average, and the others, which were Ti's and those of the narrow-gap Bi₂O₂Se, were up to 0.8 below them."}, "notes": ["The hole leaves the supercell charged. The screening part includes a correction of +0.49 eV for its periodic images, with the electrons' permittivity of 3.7 to 5.1 that our DFT code gives in r²SCAN.", "Counted from the valence band's top, as the known error's measurements of such crystals are too, a shift tells as much of that top as of the atom's charge. Counted from the Fermi level, as most spectra are, the line would lie higher by up to that top's real distance from the conduction band. The top is r²SCAN's, whose error differs between kinds of state, so a small shift between two crystals with unlike tops may be the functional's.", "The sites of Te are numbered as the structure lists them, and a value without a site is the mean over its atoms.", "A positive shift is a higher binding energy than the reference's. The initial-state part is from the level's depth in the ground state, and the screening part is positive where the hole is screened less well than in the reference. Satellites, vibrations and surfaces are left out.", "The level's depth is from the crystal's own cell, and the screening part from two runs of the supercell with the same settings, with the hole and without. There the hole's atom is a species of its own, and the others may have softer PAW files.", "The reference was calculated at its measured structure.", "The remaining notes are on the crystal's structure and ground state.", "The gap in r²SCAN+rVV10 is typically 20 to 30% too narrow, by our tests."], "structure": {"cell": {"a": 9.327, "c": 14.464}, "sites": [["Te", "6c", 0, 0, 0.1817], ["Te", "18f", 0.0214, 0.2847, 0.5808], ["O", "18f", 0.0187, 0.1735, 0.2593], ["O", "18f", 0.0303, 0.7713, 0.5461], ["O", "18f", 0.0328, 0.1795, 0.9004]], "relaxed_in": "r²SCAN+rVV10", "starting_structure": "a measured one from the Crystallography Open Database"}, "values": {"binding_energy_from_the_valence_band_top_eV": 574.86, "binding_energy_shift_eV": 2.24, "initial_state_part_eV": 0.3, "screening_part_eV": 1.94, "binding_energy_from_the_valence_band_top_by_site_eV": {"Te1": 575.21, "Te2": 574.74}, "binding_energy_shift_by_site_eV": {"Te1": 2.59, "Te2": 2.12}, "initial_state_part_by_site_eV": {"Te1": 0.98, "Te2": 0.07}, "screening_part_by_site_eV": {"Te1": 1.6, "Te2": 2.05}, "counted_from": "the valence band's top", "reference_counted_from": "the Fermi level"}, "ground_state": {"method": "r²SCAN+rVV10", "program": "our DFT code", "energy_above_hull_meV_per_atom": 0, "magnetic_order": "none"}, "run_times": {"this_property": ["Our DFT code, r²SCAN DFPT permittivity and Born charges with their ground state (26 atoms, 50 k-points, 50-point k-mesh for the density and further k-points of its own for the field's response): 38 s on 4 vCPUs (AMD EPYC 9R45).", "pydefect, image-charge correction: 2 s on 4 vCPUs (AMD EPYC).", "Its runs, timed or not, include those on its reference."]}}